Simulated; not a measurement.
{"material": "amorphous La₃₉Al₃₅Hf₂₆ oxynitride with 50% N", "family": "amorphous high-κ oxides", "design": {"base": "Hf", "second": "Al", "second_percent": 35, "third": "La", "third_percent": 39, "fourth": null, "fourth_percent": 0, "nitrogen": 50}, "nominal_atomic_percent": {"Al": 15.19, "Hf": 11.28, "La": 16.93, "N": 28.3, "O": 28.3}, "method": "One cell of this glass, which learned potentials quenched from the melt and DFT then relaxed. One cell's values scatter about the glass's. Springs kept the hot anions from pairing. So fast a quench leaves more disorder than a real glass has, and the composition may really crystallise or unmix. VASP then calculated the cells in r²SCAN+rVV10 at one k-point, without spin. A cell counts as relaxed if no force is over 0.15 eV/Å. A learned potential proposes how the ions follow a strain or a field, and directions in which it slides are pinned. That can leave one cell's modulus a fifth too high. The moduli are Voigt's averages, an upper bound. Neighbours are counted within 1.32 times the cation's usual distance to its three nearest anions, and their means are over the cations. The mean bond length averages each kind of bond's median. The formation energy is from the elements' crystals and molecules, whose runs had their own cutoff and k-meshes, with no correction. The electrons' responses are plain r²SCAN's. The spectrum is of independent electrons on a finer mesh, with the empty bands raised by HSE06's shift. Tauc's line is fitted where α is 30,000 to 200,000 per cm, and no gap is given where it ends well below the cells' lowest transitions. The index is at 633 nm, from ε∞ in a finite field, with that spectrum's dispersion.", "check_against_measurements": {"summary": "Against measurements on dense films and bulk glasses of oxides and oxynitrides, this method's mean error, and its root-mean-square error in a change, were: density 1% low and 5% (45 cases); Young's modulus 18% low and 21% (29 cases); index 1% high and 3% (34 cases); dielectric constant κ 3% low and 37% (76 cases); Tauc gap 13% low and 23% (31 cases, and 1 with no value). Over amorphous materials of all sorts, they were 1% high and 2% for 50 bond lengths, and 1% high and 13% for 53 coordination numbers. No formation energy or thermal conductivity was compared.", "properties": {"density": {"bar": "met", "least_change_taken_as_resolved": "12%"}, "Young's modulus": {"bar": "missed, with an error in a change of 21% (23% among films), against a bar of 11% and 64% for predicting no change", "least_change_taken_as_resolved": "26%"}, "refractive index": {"bar": "missed, with an error in a change of 4.1% among films, against a bar of 3.5% and 19% for predicting no change", "least_change_taken_as_resolved": "7%"}, "dielectric constant κ": {"bar": "missed, with an error in a change of 37% (45% among films), against a bar of 15% and 90% for predicting no change", "least_change_taken_as_resolved": "57%"}, "Tauc gap": {"bar": "missed, with an error in a change of 23%, against a bar of 9% and 39% for predicting no change", "least_change_taken_as_resolved": "26%"}, "mean bond length": {"bar": "missed, with an error in a change of 2.7% among films, against a bar of 2% and 22% for predicting no change", "least_change_taken_as_resolved": "4%"}, "mean coordination number": {"bar": "missed, with an error in a change of 13% (15% among films), against a bar of 10% and 69% for predicting no change", "least_change_taken_as_resolved": "17%"}}}, "known_limit": "In the comparison with measurements, five of nine films with much La or Zr had a calculated κ of 1.6 to 1.8 times the measured one, though two of LaLuO₃ had a third too little. So a rise in κ that comes from adding either may not be real.", "atoms_in_the_cell": {"Al": 15, "Hf": 11, "La": 17, "N": 28, "O": 28}, "density_g_per_cm3": 6.23, "youngs_modulus_gpa": 101.795, "mean_coordination": 5.233, "mean_bond_length_angstrom": 2.232, "formation_energy_ev_per_atom": -2.482, "bulk_modulus_gpa": 85.786, "shear_modulus_gpa": 39.085, "failures": [], "structure_from_the_learned_potential": {"cubic_cell_side_angstrom": 11.427, "positions_angstrom": {"Al": [[2.464, 1.145, 8.017], [1.032, 7.706, 6.482], [0.377, 3.759, 3.929], [1.861, 1.059, 4.328], [7.227, 2.994, 8.61], [4.333, 6.62, 7.309], [9.269, 5.16, 9.89], [7.628, 0.99, 2.285], [1.147, 0.055, 0.149], [1.017, 2.868, 6.75], [8.482, 3.211, 3.533], [11.115, 6.649, 9.112], [5.083, 8.081, 10.077], [4.597, 0.979, 2.446], [4.441, 10.525, 4.047]], "Hf": [[9.335, 8.851, 8.14], [6.405, 4.406, 5.989], [1.024, 3.374, 10.001], [7.296, 2.823, 11.372], [2.459, 3.348, 1.704], [3.534, 8.682, 5.745], [5.497, 3.847, 2.997], [7.275, 6.515, 8.323], [7.487, 10.3, 11.377], [0.582, 10.943, 6.502], [1.275, 9.471, 3.351]], "La": [[2.04, 9.431, 9.329], [7.041, 7.774, 4.888], [2.945, 5.316, 4.737], [7.608, 6.341, 1.466], [4.685, 8.677, 1.613], [10.264, 0.534, 9.445], [10.215, 8.55, 0.172], [5.962, 10.158, 7.962], [4.675, 4.784, 10.291], [10.506, 3.942, 1.149], [10.078, 4.836, 6.742], [1.763, 6.498, 0.721], [10.676, 6.607, 3.478], [4.589, 0.78, 10.539], [8.867, 1.132, 6.169], [4.632, 1.558, 6.017], [10.651, 0.762, 2.626]], "N": [[2.045, 2.914, 8.361], [5.876, 2.927, 9.884], [5.133, 10.082, 5.684], [1.172, 2.312, 3.145], [8.744, 10.079, 9.824], [10.056, 4.09, 3.579], [11.016, 4.795, 9.447], [7.522, 8.388, 7.416], [6.982, 2.601, 6.828], [1.891, 1.302, 6.183], [2.643, 6.826, 6.67], [3.622, 0.718, 3.946], [4.155, 0.454, 8.205], [0.847, 4.311, 5.605], [5.522, 5.368, 7.832], [5.617, 9.782, 10.539], [0.381, 1.789, 11.282], [3.691, 4.704, 2.471], [8.556, 1.347, 3.968], [0.482, 11.09, 4.406], [3.27, 9.091, 3.701], [2.24, 4.349, 11.288], [10.07, 10.609, 7.209], [4.697, 3.759, 5.038], [10.947, 7.285, 7.4], [1.852, 9.412, 6.784], [9.225, 6.997, 9.51], [7.169, 4.474, 3.93]], "O": [[7.908, 5.884, 6.322], [0.998, 10.827, 1.787], [8.583, 4.487, 11.327], [8.695, 11.119, 1.567], [7.828, 8.539, 0.753], [3.721, 7.532, 11.105], [5.346, 10.752, 2.483], [8.412, 2.113, 9.683], [5.912, 7.354, 2.724], [0.695, 7.542, 10.263], [8.514, 2.572, 1.721], [10.222, 6.252, 1.124], [2.704, 10.944, 10.97], [8.642, 7.38, 3.371], [0.537, 8.142, 2.001], [10.648, 2.466, 7.012], [0.992, 4.957, 2.591], [1.114, 0.085, 8.492], [6.056, 1.88, 2.832], [6.73, 0.889, 0.49], [3.766, 1.848, 1.19], [8.188, 4.58, 8.605], [4.526, 8.172, 8.353], [0.091, 10.32, 10.684], [0.762, 7.931, 4.702], [6.221, 6.725, 10.175], [4.945, 7.058, 5.635], [6.142, 4.238, 0.961]]}}, "structure_relaxed_by_dft": {"cubic_cell_side_angstrom": 11.408, "positions_angstrom": {"Al": [[2.467, 1.137, 7.998], [1.046, 7.707, 6.497], [0.377, 3.713, 3.947], [1.873, 1.039, 4.316], [7.19, 3.008, 8.568], [4.332, 6.588, 7.288], [9.248, 5.152, 9.88], [7.601, 0.958, 2.267], [1.099, 0.052, 0.159], [1.043, 2.883, 6.757], [8.426, 3.183, 3.531], [11.081, 6.653, 9.122], [5.055, 8.102, 10.01], [4.609, 0.977, 2.436], [4.467, 10.475, 4.014]], "Hf": [[9.338, 8.833, 8.136], [6.378, 4.437, 5.94], [0.986, 3.35, 9.974], [7.28, 2.809, 11.344], [2.434, 3.359, 1.694], [3.588, 8.681, 5.785], [5.455, 3.85, 2.952], [7.257, 6.502, 8.323], [7.46, 10.272, 11.353], [0.588, 10.924, 6.499], [1.289, 9.43, 3.369]], "La": [[2.041, 9.407, 9.337], [7.056, 7.821, 4.901], [2.918, 5.367, 4.683], [7.628, 6.295, 1.506], [4.732, 8.623, 1.591], [10.219, 0.535, 9.403], [10.206, 8.572, 0.251], [6.007, 10.187, 7.939], [4.654, 4.766, 10.261], [10.48, 3.898, 1.168], [10.074, 4.83, 6.766], [1.784, 6.486, 0.722], [10.669, 6.559, 3.514], [4.564, 0.769, 10.507], [8.868, 1.149, 6.143], [4.618, 1.564, 5.982], [10.625, 0.741, 2.651]], "N": [[2.058, 2.894, 8.372], [5.846, 2.913, 9.852], [5.223, 10.042, 5.632], [1.19, 2.294, 3.145], [8.722, 10.074, 9.799], [10.03, 4.004, 3.609], [10.992, 4.794, 9.42], [7.527, 8.373, 7.417], [6.98, 2.637, 6.77], [1.904, 1.319, 6.165], [2.644, 6.823, 6.675], [3.626, 0.678, 3.926], [4.149, 0.428, 8.18], [0.833, 4.326, 5.606], [5.518, 5.338, 7.807], [5.591, 9.805, 10.489], [0.354, 1.789, 11.281], [3.663, 4.775, 2.392], [8.506, 1.301, 3.954], [0.506, 11.061, 4.407], [3.286, 9.041, 3.715], [2.195, 4.328, 11.257], [10.046, 10.597, 7.193], [4.665, 3.778, 4.986], [10.94, 7.329, 7.422], [1.874, 9.402, 6.782], [9.193, 6.976, 9.494], [7.143, 4.499, 3.856]], "O": [[7.903, 5.881, 6.321], [0.93, 10.758, 1.779], [8.588, 4.438, 11.305], [8.693, 11.069, 1.556], [7.784, 8.503, 0.733], [3.656, 7.603, 11.021], [5.349, 10.728, 2.437], [8.367, 2.091, 9.625], [5.929, 7.312, 2.748], [0.666, 7.547, 10.28], [8.49, 2.535, 1.717], [10.18, 6.223, 1.168], [2.667, 10.966, 10.968], [8.685, 7.448, 3.398], [0.562, 8.083, 2.029], [10.662, 2.458, 7.061], [0.976, 4.908, 2.6], [1.115, 0.088, 8.465], [6.057, 1.883, 2.842], [6.716, 0.878, 0.501], [3.798, 1.918, 1.218], [8.144, 4.577, 8.618], [4.539, 8.178, 8.275], [0.071, 10.302, 10.649], [0.756, 7.917, 4.719], [6.163, 6.735, 10.151], [4.949, 7.033, 5.62], [6.136, 4.226, 0.929]]}}, "run_times": ["melt and quench on the learned potential PET-MAD-S 1.6 (with VASP's single points, to correct its pressure), 6 runs (99 to 104 atoms): 5,980 to 8,807 s each on 4 vCPUs (AMD EPYC).", "r²SCAN+rVV10 relaxation in VASP, 6 runs (99 to 104 atoms): 341 to 3,956 s each on 16 vCPUs (AMD EPYC).", "r²SCAN response to a field in VASP, 4 runs (99 atoms): 1,277 to 3,489 s each on 16 vCPUs (AMD EPYC, Intel Xeon).", "r²SCAN response to a field in VASP (again, by damped steps, as the Born charges had missed their sum rule) (99 atoms): 2,570 s on 16 vCPUs (Intel Xeon).", "r²SCAN+rVV10 force constants in VASP, 4 runs (99 atoms): 501 to 1,259 s each on 16 vCPUs (AMD EPYC, Intel Xeon).", "r²SCAN+rVV10 elastic constants in VASP, 6 runs (99 to 104 atoms): 834 to 2,186 s each on 16 vCPUs (AMD EPYC, Intel Xeon).", "HSE06 levels in VASP, 4 runs (99 atoms): 334 to 456 s each on 16 vCPUs (AMD EPYC, Intel Xeon).", "r²SCAN optical spectrum in VASP, 4 runs (99 atoms): 825 to 1,096 s each on 16 vCPUs (AMD EPYC, Intel Xeon)."]}